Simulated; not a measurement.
{"step": "Pt(CH3)F5* → PtF5* + CH3*", "face": "Pt(111)", "about": "Part of a network of reactions for the thermal atomic layer deposition of Pt on itself. The slab was cut from the crystal at rev-vdW-DF2's lattice (a = 3.954 Å), and is 6.8 Å thick, with its lowest 50% of atoms held. In rev-vdW-DF2's tests of this slab with Cl, CO and an adatom, a finer k-mesh than the energies' moved an energy of adsorption by up to 0.02 eV (1.5%), a wider cell (where the site was the same) by 0.03 eV (1.7%), and more held layers by 0.04 eV (2.7%), where the percentages are of those energies' mean size.", "method": "Plane-wave PAW DFT in our DFT code. rev-vdW-DF2 made the structures and vibrations, from starts that learned potentials proposed, and r²SCAN+rVV10, optB88-vdW and RPBE are single points on those structures. optB88-vdW is close kin to rev-vdW-DF2, so their agreement shows little, and RPBE has no dispersion, so it binds large fragments too weakly. A star marks what is adsorbed. Each fragment is alone in its cell on a clean face, where a film that grows is crowded and rough. Energies are electronic, with no zero-point energy unless they say so. The slab is Pt76, with its lowest 38 atoms held, in a cell of 1.29 nm² by 25 Å, with a dipole correction. Its k-mesh is 2×2 shifted for structures and 3×3 shifted for energies, which are extrapolated from a Gaussian smearing of 0.2 eV. Each energy had a search for lower electronic states. rev-vdW-DF2's also tested for a magnet, and the other methods have spin only where it found one. Reactants and products are each at their lowest found, and apart, from runs that aren't among those timed here.", "search": "The learned potential PET-MAD began 36 scans and 80 guesses with the bonds half made, and refined the lowest.", "known_errors": ["Against 9 binding energies of H, O and small molecules on Ru, Rh and Ir, derived from measurements, the mean absolute error was 0.33 eV (29% of the mean size) in rev-vdW-DF2, 0.49 (43%) in r²SCAN+rVV10, 0.33 (29%) in optB88-vdW and 0.29 (25%) in RPBE. In rev-vdW-DF2, all of them were too strong. RPBE's error is mostly that of NH₃ and two alkanes, which it binds too weakly or not at all. In rev-vdW-DF2, 7 differences between them of over 0.2 eV (0.61 on average) were 25% off, and 100% had the right sign. So rev-vdW-DF2 missed our pass mark (0.2 eV and 25%, with differences under 50% off and 85% right in sign). Trends between faces are barely tested. No measured case had a halogen, a precursor or a large ligand, or was on Mo or a compound.", "In all 26 whole reactions that were checked against tabulated enthalpies (of metal halides, carbonyls and RuO₄), all four methods put the way from the gaseous precursor to the film too far uphill, by a mean 1.6 to 1.9 eV a molecule (47% to 57% of the mean size). Their spread doesn't show this error, and how it's shared among the steps is unknown.", "A random 162 steps were searched again on PET-MAD alone, about three times as hard and from another seed. In rev-vdW-DF2 its top was over 0.1 eV lower (about 14% of a typical barrier) in 24, and that much higher in 11. Only 10 of the lower ones were converged saddles that lead to the products, and those were at most 0.5 eV lower.", "As a test of the program alone, VASP made r²SCAN+rVV10 single points on the same structures for 1099 steps of smaller fragments without spin. Its barriers differed from our DFT code's by a mean 0.004 eV (0.6% of their mean size), and by at most 0.03."], "outcome": "Its barrier is unknown, which doesn't show that the step is slow. The search with the potential found no path from these reactants to these products.", "reaction_energy_eV": {"rev-vdW-DF2": 0.08, "r²SCAN+rVV10": -0.01, "optB88-vdW": 0.1, "RPBE": 0.43, "range": "0.44 eV, 284% of their mean size (0.11 eV without RPBE)", "signs": "too near zero to tell"}, "run_times": ["a search for a fragment's poses with the learned potential PET-MAD (86 atoms): 658 s on 16 vCPUs (AMD EPYC).", "a search for a step's saddles with the learned potential PET-MAD (86 atoms): 4,719 s on 16 vCPUs (AMD EPYC)."]}